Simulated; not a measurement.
{"formula": "Rb3MoH7", "space_group": "Fmm2", "property": "band gap", "method": {"name": "HSE06, without phonons or spin–orbit coupling", "program": "dft", "known_error": "In our one test on a magnet of a 4d or 5d metal HSE06's gap was about 2 eV wider than the measured one, and in 44 magnetic insulators of 3d metals it missed by 0.7 eV on average."}, "notes": ["Whether the gap is direct is judged in the zone of the magnetic cell, which is twice as large as the crystal's primitive cell and folds its bands.", "Excitations within a partly filled d shell can absorb light far below this gap.", "An atomic sphere holds only a third to three quarters of a 4d or 5d ion's spin.", "The remaining notes are on the crystal's structure and ground state.", "r²SCAN can choose the wrong magnetic order, or give one to a crystal that really has none."], "values": {"band_gap_eV": 3.24, "gap_type": "direct", "least_direct_gap_eV": 3.24, "sizes_of_the_largest_moments_within_atomic_spheres_μB": {"Mo": 0.78}}, "structure": {"cell": {"a": 8.992, "b": 9.353, "c": 8.77}, "sites": [["Rb", "4a", 0, 0, 0], ["Rb", "8b", 0.25, 0.25, 0.2337], ["Mo", "4a", 0, 0, 0.4784], ["H", "4a", 0, 0, 0.6855], ["H", "8c", 0, 0.2003, 0.4772], ["H", "8d", 0.1119, 0, 0.3123], ["H", "8d", 0.1925, 0, 0.5351]], "relaxed_in": "r²SCAN", "starting_structure": "a calculated one from the Alexandria database"}, "ground_state": {"method": "r²SCAN", "program": "dft", "energy_above_hull_meV_per_atom": 33, "band_gap_eV": 2.22, "magnetic_order": "antiferromagnetic"}, "run_times": {"this_property": ["HSE06 single point with band energies (22 atoms, 32 k-points, bands at 1 k-point, spin-polarised): 34 s on 16 vCPUs (AMD EPYC)."]}}